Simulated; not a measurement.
{"formula": "HfNI", "space_group": "R-3m", "property": "large polarons", "method": {"name": "r²SCAN+rVV10, by Fröhlich's model and Feynman's solution of it, from the band masses, the Born charges and the vibrations at Γ, with the response to a field in r²SCAN", "program": "dft", "known_error": "In our tests on six simple semiconductors and halides, the electrons' coupling lay within 20% of the value that follows from measurements in five (listed by Devreese, arXiv:cond-mat/0004497) and was half of it in CuCl (whose measured phonon we took from memory), and holes, edges of d or f bands and compounds of Pb, Bi or Po weren't tested."}, "notes": ["Spin–orbit coupling is left out. Where an edge is made of the levels of Hf or I, other than s levels, it can change that carrier's mass severalfold, and the other values change with the mass.", "Masses are in electron masses, at the polar phonons' energy from each band edge, and α is the Fröhlich coupling. The model leaves out short-range forces, which can trap a carrier whatever its α.", "Here k is in the reciprocal vectors of the cell that is given.", "The remaining notes are on the crystal's structure and ground state.", "A real form can lie above another if it is made at high pressure or temperature. DFT can also misrank two forms, as r²SCAN puts rutile above anatase, and hcp Co above bcc.", "The gap in r²SCAN+rVV10 is typically 20 to 30% too narrow, by our tests.", "With spin–orbit coupling a gap in r²SCAN+rVV10 is usually too narrow, so it needn't be nearer the real one than the gap without."], "caution": "Some of these results are doubtful; see the notes after them.", "structure": {"cell": {"a": 3.688, "c": 31.475}, "sites": [["Hf", "6c", 0, 0, 0.2068], ["N", "6c", 0, 0, 0.1392], ["I", "6c", 0, 0, 0.3901]], "relaxed_in": "r²SCAN+rVV10", "starting_structure": "a calculated one from the Materials Project"}, "values": {"electron_frohlich_coupling": null, "electron_polaron_binding_meV": null, "electron_polaron_mass_m_e": null, "hole_frohlich_coupling": 1.05, "hole_polaron_binding_meV": 49, "hole_polaron_mass_m_e": 1.0, "mean_longitudinal_polar_phonon_meV": 47}, "ground_state": {"method": "r²SCAN+rVV10", "program": "dft", "energy_above_hull_meV_per_atom": 40, "magnetic_order": "none"}, "notes_on_the_results": {"notes": ["ε∞ is 6.35 and ε₀ is 11.0, and 1/ε∞ − 1/ε₀, as a mean over directions, is 0.0645. The longitudinal polar modes that screen most lie between 12 and 81 meV. One mean stands for them only roughly.", "Electrons, at a point near k = (0.33, 0.32, 0.34): the conductivity mass is 0.83, and α uses ⟨√m⟩² = 1.4. Summed over the polar modes, α is 1.29, and with a mean phonon of 46 meV the length √(ħ/2mω) is 7.8 Å. The polaron is bound by 60.9 meV, and its mass is 1.1. With the band's anisotropy, the coupling is taken to add to the polaron's mass as α = 1.66 would in a round band. By direction and band, the masses run from about 0.62 to 57 or more, so one mass stands for them only roughly. None of these numbers for the electrons counts as a value, since in some directions their band turns back short of the energy at which its mass is fitted, which can make the conductivity mass several times too light.", "Holes, at the zone-boundary point k = (0, 0, 1.5): the conductivity mass is 0.82, and α uses ⟨√m⟩² = 0.83, over 2 bands. Summed over the polar modes, α is 1.05, and with a mean phonon of 46 meV the length √(ħ/2mω) is 10.0 Å. The polaron is bound by 49.4 meV, and its mass is 1.0. With the band's anisotropy, the coupling is taken to add to the polaron's mass as α = 1.21 would in a round band. By direction and band, the masses run from about 0.31 to 2.6 or more, so one mass stands for them only roughly.", "With so narrow a calculated gap, ε∞ and a light band's mass can be far off, and the polarons' values with them.", "The remaining notes are on the crystal's structure and ground state.", "The crystal lies 40 meV per atom above another structure of this formula, one built by analogy with a form of ZrNI, in space group Pmmn."]}, "run_times": {"this_property": ["r²SCAN+rVV10 finite-difference Γ-point phonons with their ground state (6 atoms, 128 k-points): 13 s on 16 vCPUs (AMD EPYC).", "r²SCAN DFPT permittivity and Born charges with their ground state (6 atoms, 128 k-points, further k-points of its own for the field's response): 54 s on 4 vCPUs (AMD EPYC).", "r²SCAN+rVV10 single point with band energies (6 atoms, 100 k-points, bands at 393 k-points): 12 s on 16 vCPUs (Intel Xeon).", "r²SCAN+rVV10 single point with band energies, 2 runs (6 atoms, 100 k-points): 10 s (bands at 1 k-point) and 13 s (bands at 56 k-points) on 4 vCPUs (Intel Xeon).", "Together these used 12 vCPU-minutes."]}}